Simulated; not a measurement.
{"material": "amorphous In₄₂Si₃₀Mg₁₄Zn₁₄ oxide", "nominal_atomic_percent": {"In": 16.73, "Mg": 5.58, "O": 60.16, "Si": 11.95, "Zn": 5.58}, "how_its_cells_were_made": "The learned potential PET-MAD-S 1.6 cooled 6 melts of about 100 atoms (starting temperature 3400 to 3800 K) at 75 to 85 K/ps, with its pressure corrected to DFT's, to 45% of their starting temperature, and then to 300 K in a few ps. VASP, in r²SCAN+rVV10 without spin, then relaxed each glass's atoms and volume at 0 K. Springs kept the hot anions from pairing. So fast a quench leaves more disorder than a real glass has, and the composition may really crystallise or unmix.", "cell": "Number 2 of 6. One cell's values scatter about the glass's.", "atoms_in_the_cell": {"In": 18, "Mg": 6, "O": 62, "Si": 12, "Zn": 5}, "structure": {"method": "A learned potential's quench, last relaxed in r²SCAN+rVV10 by our DFT code.", "cubic_cell_side_angstrom": 10.945, "positions_angstrom": {"In": [[10.25, 10.3, 9.8], [10.2, 3.37, 5.47], [3.81, 1.26, 1.11], [7.13, 3.68, 4.52], [0.65, 10.03, 2.4], [6.56, 9.71, 0.61], [7.62, 8.06, 8.22], [6.4, 0.54, 3.19], [2.76, 9.48, 10.52], [0.97, 8.05, 4.95], [7.0, 3.35, 1.08], [3.39, 7.02, 8.14], [1.63, 5.77, 10.57], [5.78, 4.52, 9.28], [5.26, 9.36, 5.28], [8.61, 9.39, 4.15], [9.64, 2.53, 9.29], [6.62, 6.57, 3.46]], "Mg": [[2.81, 0.05, 4.61], [3.7, 6.22, 4.0], [3.94, 1.95, 7.2], [4.63, 7.07, 0.53], [2.02, 4.65, 5.19], [8.08, 0.76, 6.39]], "O": [[2.43, 0.53, 7.72], [0.87, 10.04, 6.36], [2.21, 2.83, 8.44], [2.23, 4.34, 1.06], [4.36, 5.2, 10.63], [8.48, 1.21, 8.31], [5.02, 3.72, 7.33], [8.0, 1.77, 2.34], [6.97, 7.79, 10.15], [6.48, 7.09, 1.46], [4.55, 10.6, 3.7], [9.13, 2.74, 0.35], [4.98, 7.72, 4.03], [7.39, 9.68, 2.5], [9.4, 9.04, 8.44], [0.85, 0.56, 4.26], [1.9, 8.05, 7.16], [6.03, 9.01, 7.27], [7.19, 4.67, 2.73], [0.56, 3.74, 3.83], [2.15, 5.36, 8.61], [9.04, 5.08, 5.11], [9.0, 7.1, 0.78], [0.37, 1.2, 9.58], [3.42, 9.86, 6.17], [0.56, 6.56, 1.32], [2.98, 7.38, 10.24], [10.34, 7.27, 6.17], [5.76, 0.67, 1.15], [0.8, 4.32, 6.61], [2.2, 9.18, 3.67], [9.52, 10.72, 5.48], [10.92, 6.98, 9.83], [6.02, 5.28, 5.33], [7.34, 5.2, 10.67], [6.25, 10.24, 9.55], [3.06, 1.01, 10.13], [6.46, 2.78, 10.06], [8.74, 0.12, 0.2], [8.33, 2.45, 5.51], [8.16, 6.36, 7.28], [5.35, 0.67, 7.67], [10.9, 4.1, 9.14], [2.95, 1.88, 2.9], [3.83, 9.4, 8.6], [3.57, 5.81, 6.18], [3.56, 4.19, 4.1], [8.01, 7.45, 4.81], [4.55, 8.99, 0.81], [10.62, 1.01, 1.87], [5.36, 6.16, 7.95], [6.99, 10.56, 5.08], [1.73, 6.29, 4.16], [4.08, 5.92, 2.08], [5.53, 2.37, 3.94], [2.37, 10.53, 1.32], [10.92, 1.7, 6.53], [1.3, 9.65, 8.96], [3.34, 1.9, 5.39], [10.44, 8.73, 3.51], [4.74, 3.27, 1.38], [10.87, 9.06, 0.53]], "Si": [[5.27, 10.11, 8.25], [2.24, 9.79, 7.4], [9.15, 1.34, 1.23], [3.86, 4.6, 1.16], [5.01, 5.19, 6.6], [0.06, 0.34, 5.69], [10.52, 7.47, 0.39], [1.91, 1.32, 9.05], [8.92, 6.51, 5.86], [1.22, 4.12, 8.14], [7.52, 6.7, 0.29], [3.9, 2.63, 4.06]], "Zn": [[0.97, 5.28, 2.68], [3.8, 9.19, 2.58], [6.78, 1.16, 9.22], [0.94, 2.09, 2.98], [0.02, 7.86, 8.03]]}}, "density": {"method": "The volume that VASP's r²SCAN+rVV10 gave after the learned potential's quench.", "known_error": "It was 4% from the measured density (root mean square) in 45 oxide glasses and dense films.", "g_per_cm3": 4.9}, "thermal_conductivity": {"method": "Calculated by the harmonic theory of Allen and Feldman, in r²SCAN+rVV10 without spin, by our plane-wave PAW DFT code. That relaxed the cell's atoms again at its volume, to 0.003 eV/Å, and found its force constants by perturbation theory, at 500 eV and Γ. They were interpolated to 4×4×4 wavevectors, with the long-ranged forces of the Born charges. A mode's diffusivity sums its couplings to the others by the heat flux, and we gave that sum's delta function a Gaussian's standard deviation of 1.1 meV, which is four spacings of the lower half of the modes. The modes have Bose–Einstein statistics, and the structure is frozen at every temperature. Anharmonicity, the long free paths of sound waves, any electrons' heat and a film's interfaces are left out.", "known_error": "It usually reads low, and it failed its check on films. For about 55 bulk oxide glasses at room temperature, it gave a median 0.8 of the measured value, and 0.65 to 1.1 for eight in ten. About a quarter of those were measured as diffusivities, which we multiplied by our own heat capacities. For 19 oxide and nitride films the median was 0.8 too, but that range was 0.5 to 1.6, and it predicted the changes between one laboratory's films no better than assuming none. In–Zn and In–Ga–Zn oxides read 0.45 to 0.75, and no oxide of Hf or Zr could be checked. Other temperatures are nearly unchecked, and the cold values can be much lower still, as Si₃N₄'s was at 100 K.", "at_300_k_w_per_m_k": 0.656, "along_x_y_and_z_at_300_k_w_per_m_k": [0.639, 0.662, 0.668], "by_temperature_w_per_m_k": {"100 K": 0.376, "150 K": 0.489, "200 K": 0.565, "250 K": 0.618, "300 K": 0.656, "400 K": 0.705, "500 K": 0.734, "600 K": 0.752}}, "dielectric_response": {"method": "Perturbation theory in r²SCAN+rVV10 by our DFT code, on a shifted 2×2×2 mesh, with the ions' part from the harmonic modes at Γ. One soft mode can dominate that part in a cell.", "known_error": "These weren't themselves checked against measurements. In 356 oxide cells both constants were a median 2% above those of a method in VASP, whose static constant erred by about 25% against measured oxides. That one was 1.6 to 1.8 times too high for five of nine films with much La or Zr, and only 0.4 to 0.6 of the four highest measured constants, those of Nb₂O₅, SrTa₂O₆, LaLuO₃ and a bismuth borate.", "electronic_dielectric_constant": 3.37, "static_dielectric_constant": 11.3, "mean_born_charges_e": {"In": 3.16, "Mg": 2.08, "O": -1.91, "Si": 3.24, "Zn": 2.1}}, "run_times": ["r²SCAN+rVV10 relaxation, perturbation theory with a field and Allen–Feldman sums in our DFT code (103 atoms): 498 s on 16 vCPUs (AMD EPYC)."]}